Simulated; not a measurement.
{"formula": "Cs7Cu6F19", "space_group": "P2_1/c", "property": "magnetic ground state among collinear orders", "method": {"name": "r²SCAN", "program": "dft", "known_error": "On insulators without a U in our tests, it told rightly whether a magnet has a net moment or is an antiferromagnet in 124 of 135, missed measured ordered moments by 0.4 μB on average, and gave an order to 9 of 22 that really have none. Its competing phases and elements may have used any of our builds. Put on one zero, their energies agreed within 0.13 meV per atom in nine of ten, but about one magnetic run in fifty ended in another state."}, "notes": ["The moments are spins alone, and a site's is that within a sphere whose radius is about 0.4 of its atom's shortest bond.", "A label such as Cu1 counts that element's sites, in the structure's order."], "caution": "Some of these results are doubtful; see the notes after them.", "values": {"magnetic_order": "antiferromagnetic", "kind_of_order_is_decided_in_this_method": true, "net_moment_μB_per_formula_unit": 0.0, "site_moments_μB": {"Cu1": [0.74, -0.74], "Cu2": [0.75, -0.75], "Cu3": [0.75, -0.75], "F2": [0.06, -0.06], "F3": [0.1, -0.1], "F4": [0.06, -0.06], "F5": [0.07, -0.07], "F6": [0.07, -0.07], "F7": [0.06, -0.06], "F8": [0.1, -0.1], "F9": [0.07, -0.07], "F10": [0.06, -0.06]}, "list_of_orders": [{"order": "the ground state's order (spins opposed in none of the Cu1–Cu2 pairs at 2.78 Å, none of the Cu2–Cu3 pairs at 2.78 Å, all of the Cu1–Cu1 pairs at 3.99 Å, none of the Cu1–Cu3 pairs at 4.17 Å and all of the Cu2–Cu3 pairs at 6.54 Å)", "energy_meV_per_magnetic_atom": -7.0}, {"order": "spins opposed in none of the Cu1–Cu2 pairs at 2.78 Å, none of the Cu2–Cu3 pairs at 2.78 Å, all of the Cu1–Cu1 pairs at 3.99 Å, none of the Cu1–Cu3 pairs at 4.17 Å and half of the Cu2–Cu3 pairs at 6.54 Å", "energy_meV_per_magnetic_atom": -7.0}, {"order": "spins opposed in none of the Cu1–Cu2 pairs at 2.78 Å, all of the Cu2–Cu3 pairs at 2.78 Å, all of the Cu1–Cu1 pairs at 3.99 Å, none of the Cu1–Cu3 pairs at 4.17 Å and half of the Cu2–Cu3 pairs at 6.54 Å", "energy_meV_per_magnetic_atom": -5.9}, {"order": "parallel spins", "energy_meV_per_magnetic_atom": 0}, {"order": "spins opposed in none of the Cu1–Cu2 pairs at 2.78 Å, none of the Cu2–Cu3 pairs at 2.78 Å, all of the Cu1–Cu1 pairs at 3.99 Å, all of the Cu1–Cu3 pairs at 4.17 Å and half of the Cu2–Cu3 pairs at 6.54 Å", "energy_meV_per_magnetic_atom": 0.3}]}, "structure": {"cell": {"a": 11.447, "b": 6.272, "c": 15.919, "beta": 97.46}, "sites": [["Cs", "2a", 0, 0, 0], ["Cs", "4e", 0.0942, 0.0083, 0.7069], ["Cs", "4e", 0.341, -0.0033, 0.9354], ["Cs", "4e", 0.4457, 0.0066, 0.6527], ["Cu", "4e", 0.1711, 0.0026, 0.4869], ["Cu", "4e", 0.2276, 0.5012, 0.8223], ["Cu", "4e", 0.2694, 0.5031, 0.6542], ["F", "2c", 0, 0, 0.5], ["F", "4e", 0.1182, 0.4982, 0.6908], ["F", "4e", 0.1376, 0.1922, 0.3901], ["F", "4e", 0.1414, 0.7242, 0.8634], ["F", "4e", 0.208, 0.7099, 0.0686], ["F", "4e", 0.2248, 0.2224, 0.0752], ["F", "4e", 0.3127, 0.2238, 0.2821], ["F", "4e", 0.3135, 0.6947, 0.7538], ["F", "4e", 0.3306, 0.5041, 0.9576], ["F", "4e", 0.4232, 0.5092, 0.6267]], "relaxed_in": "r²SCAN", "starting_structure": "a measured one from the Crystallography Open Database"}, "ground_state": {"method": "r²SCAN", "program": "dft", "energy_above_hull_meV_per_atom": 1}, "notes_on_the_results": {"notes": ["By their coarse meshes of k-points, the list's energies can be several meV off.", "Spins are parallel out to 2.78 Å, and opposed in all of the Cu1–Cu1 pairs at 3.99 Å and in none of the Cu1–Cu3 pairs at 4.17 Å. The spins form alternating (120) layers, 1.3 to 1.7 Å apart. The pairs that F bridges at over 140° are Cu–F–Cu at 3.99 Å (180°), all opposed; and Cu–F–Cu at 4.17 Å (171 to 178°), all parallel.", "This is the lowest state found from 62 collinear starts. The list's distances and energies, per Cu, are from rougher runs with fewer k-points, on the structure relaxed from parallel spins. With the full k-points, and relaxed only where that promised a gain, this state lies 7.0 meV per Cu below parallel spins. Relaxing this order promised next to no gain, so its structure is the one to which the parallel start relaxed. The list leaves out further states, from −5.9 up.", "Without a U, the gap in r²SCAN of a compound with moments on an open d shell can be several times too narrow."]}}